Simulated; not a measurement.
{"formula": "LiRaYO3", "space_group": "Cmcm", "property": "spin–orbit splittings at the band edges", "method": {"name": "r²SCAN with spin–orbit coupling", "program": "dft", "known_error": "In our tests on 11 semiconductors with no atom heavier than tellurium, r²SCAN's split-off energies were typically 5% under the measured ones (in Carrier and Wei, arXiv:cond-mat/0403409), while its gaps are usually too narrow, and its spin splittings have had only one test against measurement (Sakano et al., arXiv:1205.3005)."}, "notes": ["The bands, and so the gap, were made self-consistent with spin–orbit coupling, with no atom moved.", "The crystal has an inversion, which with time reversal keeps every level twofold, so no band's spins are split.", "Coordinates of k are in the reciprocal axes of the conventional cell.", "The remaining notes are on the crystal's structure and ground state.", "Nearly all the compounds of Ra from which the hull is built are copies of like elements' compounds, so a missing competing phase is likelier than usual.", "The gap in r²SCAN is typically 20 to 30% too narrow, by our tests."], "caution": "Some of these results are doubtful; see the notes after them.", "values": {"r²SCAN_gap_without_the_coupling_eV": 3.72, "r²SCAN_gap_with_the_coupling_eV": 3.68, "valence_top_at": "Γ", "conduction_bottom_at": "zone-boundary point k = (0, 1, 0)", "valence_spin_splitting_meV": 0, "valence_spin_splitting_coefficient_α_eV_Å": 0, "conduction_spin_splitting_meV": 0, "conduction_spin_splitting_coefficient_α_eV_Å": 0}, "structure": {"cell": {"a": 3.535, "b": 11.868, "c": 8.719}, "sites": [["Li", "4c", 0, 0.466, 0.25], ["Ra", "4c", 0, 0.7392, 0.25], ["Y", "4a", 0, 0, 0], ["O", "4c", 0, 0.051, 0.25], ["O", "8f", 0, 0.3827, 0.0634]], "relaxed_in": "r²SCAN", "starting_structure": "a guess, made by putting other elements into another crystal's structure, with its cell estimated from like compounds, by learned potentials and a fit to DFT's volumes"}, "ground_state": {"method": "r²SCAN", "program": "dft", "energy_above_hull_meV_per_atom": 0, "magnetic_order": "none"}, "notes_on_the_results": {"notes": ["Without the coupling, the valence edge at Γ has three levels within 176 meV. With it, the second pair of levels there lies 103 meV lower than the first, and the third 281 meV lower. The closest fit to one threefold level has a split-off energy of 185 meV. That doesn't count as a value, since without the coupling another level lies only 100 meV beyond them, and may be among those pairs.", "Without the coupling, the conduction edge isn't a threefold level that lies clear of the other bands, so it gets no split-off energy."]}, "run_times": {"this_property": ["r²SCAN+SOC single point with band energies (12 atoms, 81 k-points, with a search for the band edges over many further k-points): 2.1 min on 16 vCPUs (Intel Xeon)."]}}